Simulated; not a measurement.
{"formula": "MgTi2CrIr2Al2", "space_group": "P-4m2", "property": "magnetic moments under pressure", "method": {"name": "r²SCAN, from cells of slightly less and more volume with the shape and atoms relaxed, at 0 K", "program": "dft", "known_error": "In our tests of r²SCAN on three strongly magnetic metals, the net moment's fall with pressure was within 12% of the measured one in two of them, but three times too small in YFe₂, and in 29 crystals whose d ln m/d ln V was 1 or more, another meta-GGA found no magnetic order in half, and typically differed by a factor of two in the rest."}, "notes": ["The values leave out spin–orbit coupling.", "The remaining notes are on the crystal's structure and ground state.", "r²SCAN puts the magnetic metals Cr, Fe and Co too low in energy beside many of their compounds, so one that has been made can seem unstable, most of all where that element is among its competing phases.", "r²SCAN can give a metal moments that are too large, or that the real one lacks, and can choose the wrong order."], "caution": "The crystal's structure or ground state is in some doubt; see the notes after the results.", "structure": {"cell": {"a": 4.334, "c": 6.189}, "sites": [["Mg", "1a", 0, 0, 0], ["Ti", "2g", 0, 0.5, 0.2591], ["Cr", "1c", 0.5, 0.5, 0.5], ["Ir", "1b", 0.5, 0.5, 0], ["Ir", "1d", 0, 0, 0.5], ["Al", "2g", 0, 0.5, 0.7443]], "relaxed_in": "r²SCAN", "starting_structure": "a calculated one from the Open Quantum Materials Database"}, "values": {"log_moment_slope_with_log_volume": 1.61, "hydrostatic_bulk_modulus_GPa": 175}, "ground_state": {"method": "r²SCAN", "program": "dft", "energy_above_hull_meV_per_atom": 33, "magnetic_order": "ferrimagnetic", "kind_of_order_is_decided_in_this_method": false}, "notes_on_the_results": {"notes": ["With 2% less and more volume (steps of 0.02 in ln V), and the shape and atoms relaxed, in the same magnetic order, the pressure changes by +3.66 and −3.35 GPa, which is a bulk modulus of 175 GPa. Each 1% of volume changes a by 0.32% and c by 0.36%.", "The integral of the spin density's size, which is 0.34 μB per atom, changes by −3.08% when squeezed and by +3.37% when stretched, so d ln m/d ln V is 1.61. The net moment changes by −0.001 and 0.000 μB per formula unit.", "The remaining notes are on the crystal's structure and ground state.", "The magnetic order is undecided, since the runs disagree on how the lowest states rank.", "In its magnetic order, a distortion shifts atoms by up to 0.07 Å, which is averaged out in the structure that is given."]}, "run_times": {"this_property": ["r²SCAN relaxation in a fixed cell, 6 runs (16 atoms, 384 k-points, spin-polarised): from 93 s (4 steps) to 2.3 min (5 steps) on 16 vCPUs (AMD EPYC), summing to 12 min."]}}